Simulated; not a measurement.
{"formula": "AuGeSiP3", "space_group": "Cm", "property": "phonon spectrum", "method": {"name": "harmonic phonons by finite displacements in r²SCAN", "program": "The DFT code for the forces and phonopy 4.13 for the dynamical matrices, with our own scripts for the force constants, their interpolation and the sums", "known_error": "In our tests on crystals that r²SCAN makes metals without moments, the entropy at 298 K was typically 2% from the measured one and at worst 13% too low (13 crystals), the highest optical frequency at Γ, without any longitudinal shift, typically 4% and at worst 14% (14), and the zone's boundary wasn't tested. Those tests had phonopy's usual interpolation, and not this one, which hasn't been tested against measurement. It's least sure for the softest sound waves, which it can make too stiff or too soft, and so for the displacements, above all in layers, chains or molecules."}, "notes": ["The force constants are from frozen waves at 6 distinct wavevectors, on a superlattice that is at least 7 Å across.", "The electrons are smeared by 0.15 eV, which weakens any anomaly that comes from the Fermi surface.", "On a superlattice under 10 Å across the displacements may be off by 5% or more, since it has few of the long waves on which they rest.", "The sums over the modes are given whether or not the crystal survives to each temperature, and leave out anharmonicity, thermal expansion and the electrons' part.", "The k-points can move a metal's low modes far: in our tests a denser mesh raised one by half in one metal, and made a large imaginary one real in another.", "An instability that the Fermi surface causes between the calculated wavevectors could be missed, as could a weak one to a uniform strain.", "The Debye temperature is that of a Debye spectrum with the same mean frequency, and can lie far from the usual one, which rests on the sound waves.", "Wavevectors q are in the reciprocal axes of the conventional cell.", "The values leave out spin–orbit coupling."], "caution": "Some of these results are doubtful; see the notes after them.", "values": {"has_imaginary_modes": false, "highest_frequency_cm-1": 495, "optical_frequencies_at_gamma_cm-1": [34, 96, 108, 128, 220, 232, 256, 316, 332, 341, 362, 371, 398, 460, 490], "frequencies_at_zone_boundary_cm-1": {"q = (1, 0, 0)": [25, 57, 66, 66, 115, 121, 137, 196, 234, 260, 286, 332, 354, 369, 387, 405, 457, 494], "q = (1, 0, 1/2)": [29, 58, 66, 84, 109, 110, 137, 213, 226, 251, 298, 343, 344, 372, 387, 402, 455, 495], "q = (0, 0, 1/2)": [31, 59, 63, 81, 110, 112, 141, 198, 238, 250, 307, 340, 341, 369, 387, 403, 459, 489], "q = (1/2, 1/2, 1/2)": [51, 52, 68, 121, 122, 144, 211, 231, 264, 309, 323, 340, 351, 356, 366, 400, 447, 485], "q = (1/2, 1/2, 0)": [54, 58, 69, 122, 129, 154, 200, 230, 253, 311, 314, 336, 357, 365, 379, 395, 445, 487]}, "dispersion_cm-1": {"(ζ, 0, 0)": {"ζ = 0": [0, 0, 0, 34, 96, 108, 128, 220, 232, 256, 316, 331, 341, 362, 371, 398, 460, 490], "ζ = 1/4*": [15, 25, 37, 39, 98, 109, 127, 217, 231, 257, 312, 332, 342, 363, 375, 399, 459, 491], "ζ = 1/2*": [22, 45, 51, 59, 109, 112, 125, 209, 230, 258, 302, 332, 347, 366, 381, 401, 457, 492], "ζ = 3/4*": [25, 55, 62, 65, 114, 122, 128, 200, 232, 259, 291, 332, 352, 368, 386, 404, 457, 493], "ζ = 1": [25, 57, 66, 66, 115, 121, 137, 196, 234, 260, 286, 332, 354, 369, 387, 405, 457, 494]}, "(0, ζ, 0)": {"ζ = 0": [0, 0, 0, 34, 96, 108, 128, 220, 232, 256, 316, 331, 341, 362, 371, 398, 460, 490], "ζ = 1/4*": [44, 50, 55, 103, 113, 130, 188, 225, 229, 288, 319, 333, 343, 361, 366, 405, 452, 487], "ζ = 1/2*": [55, 56, 69, 119, 129, 155, 201, 228, 256, 310, 326, 333, 346, 365, 382, 396, 445, 487], "ζ = 3/4*": [50, 56, 63, 109, 118, 140, 196, 206, 242, 293, 299, 324, 347, 367, 383, 406, 450, 490], "ζ = 1": [25, 57, 66, 66, 115, 121, 137, 196, 234, 260, 286, 332, 354, 369, 387, 405, 457, 494]}, "(0, 0, ζ)": {"ζ = 0": [0, 0, 0, 34, 96, 108, 128, 220, 232, 256, 316, 331, 341, 362, 371, 398, 460, 490], "ζ = 1/8*": [19, 27, 40, 43, 98, 109, 126, 218, 229, 256, 317, 333, 342, 359, 376, 399, 459, 490], "ζ = 1/4*": [26, 46, 62, 63, 104, 117, 120, 209, 230, 253, 317, 336, 341, 360, 383, 401, 459, 489], "ζ = 3/8*": [30, 57, 66, 77, 108, 114, 134, 200, 235, 251, 311, 339, 341, 366, 386, 403, 459, 489], "ζ = 1/2": [31, 59, 63, 81, 110, 112, 141, 198, 238, 250, 307, 340, 341, 369, 387, 403, 459, 489]}}, "density_of_states": {"bin_width_cm-1": 25, "percent_of_modes": [0, 4, 13, 1, 10, 5, 2, 2, 5, 6, 4, 2, 7, 11, 8, 4, 5, 2, 3, 6]}, "mean_frequency_cm-1": 251, "mean_frequency_by_element_cm-1": {"Au": 70, "Ge": 186, "Si": 329, "P": 306}, "debye_temperature_of_the_mean_frequency_K": 481, "widest_gap_cm-1": 38, "branch_groups": [{"branches": 16, "range_cm-1": [0, 407], "kinetic_energy_percent": {"P": 50, "Au": 19, "Ge": 19, "Si": 12}}, {"branches": 1, "range_cm-1": [445, 460], "kinetic_energy_percent": {"P": 50, "Si": 49}}, {"branches": 1, "range_cm-1": [485, 495], "kinetic_energy_percent": {"Si": 54, "P": 46}}], "zero_point_energy_meV_per_atom": 46.6, "vibrational_free_energy_meV_per_atom": {"50 K": 46, "100 K": 43, "200 K": 27, "298 K": 3, "600 K": -111, "1000 K": -321}, "vibrational_entropy_J_per_K_mol_atoms": {"50 K": 3.7, "100 K": 9.3, "200 K": 19.7, "298 K": 27.7, "600 K": 43.8, "1000 K": 56.2}, "isochoric_heat_capacity_J_per_K_mol_atoms": {"50 K": 5.6, "100 K": 11.2, "200 K": 18.5, "298 K": 21.5, "600 K": 24.0, "1000 K": 24.6}, "isochoric_specific_heat_at_298_K_J_per_g_K": 0.331, "mean_on_site_force_constant_N_per_m": {"Au": 88, "Ge": 193, "Si": 209, "P": 191}, "rms_displacement_along_one_axis_at_298_K_Å": {"Au": 0.116, "Ge": 0.084, "Si": 0.083, "P": 0.086}, "rms_displacement_along_one_axis_at_0_K_Å": {"Au": 0.039, "Ge": 0.041, "Si": 0.049, "P": 0.048}, "rms_displacement_by_axis_at_298_K_Å": {"Au": {"a": 0.106, "b": 0.133, "c": 0.107}, "Ge": {"a": 0.082, "b": 0.086, "c": 0.084}, "Si": {"a": 0.08, "b": 0.086, "c": 0.083}, "P": {"a": 0.082, "b": 0.093, "c": 0.083}}}, "structure": {"cell": {"a": 12.633, "b": 3.796, "c": 5.508, "beta": 115.67}, "sites": [["Au", "2a", 0, 0, 0], ["Ge", "2a", 0.3338, 0, 0.3345], ["Si", "2a", 0.664, 0, 0.6634], ["P", "2a", 0.17, 0, 0.9095], ["P", "2a", 0.5036, 0, 0.2789], ["P", "2a", 0.8255, 0, 0.5839]], "relaxed_in": "r²SCAN", "starting_structure": "a calculated one from the Open Quantum Materials Database"}, "ground_state": {"method": "r²SCAN", "program": "dft", "energy_above_hull_meV_per_atom": 61, "magnetic_order": "none"}, "notes_on_the_results": {"notes": ["For the interpolation, each force constant is shared among its pair's periodic images, with weights that fall as the seventh power of their distance, and the shares are then adjusted to meet Born and Huang's conditions of rotational invariance and zero stress. That leaves the modes at the superlattice's own wavevectors as they were calculated.", "The zone's boundary is listed only where a wave doubles the cell. The softest mode there has 91% of its kinetic energy on Au, and moves the atoms mostly along b. Au moves furthest.", "It's calculated as a metal, without LO–TO splitting, so if the real crystal has a gap, the top of each band of modes may be too low.", "The dispersion's lines are in the reciprocal axes of the conventional cell, and run from Γ up to the wave that doubles the primitive cell. A point with * is interpolated, which is least sure for the lowest branches, and can make a real mode imaginary, or an imaginary one real. On a superlattice under 10 Å across, a low mode with * can be off by half or more, as one was in our test of HfVGe.", "The remaining notes are on the crystal's structure and ground state.", "The ground state's bands, in r²SCAN, touch or overlap only slightly, and that functional can close a real gap."]}, "run_times": {"this_property": ["r²SCAN single point, 97 runs: from 12 s (6 atoms, 840 k-points) to 46 s (12 atoms, 420 k-points) on 16 vCPUs (AMD EPYC), summing to 45 min.", "phonopy, phonon spectrum and thermal properties from given force constants (6 atoms): 2 s on 4 vCPUs (AMD EPYC).", "phonopy, phonon spectrum and thermal properties from given force constants (6 atoms): 1 s on 1 vCPU (Intel Xeon).", "phonopy, phonon density of states from given force constants (6 atoms): 1 s on 1 vCPU (Intel Xeon).", "phonopy, phonon dispersion from given force constants (6 atoms): 1 s on 1 vCPU (Intel Xeon).", "Together these used 12 vCPU-hours."]}}